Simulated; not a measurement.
{"subject": "InP with O on 1.56% of the P sites (3.1×10²⁰ cm⁻³)", "series": ["Dopants on 1.56% of the P sites of InP (3.1×10²⁰ cm⁻³)", "O on P in InP"], "host": {"name": "InP", "space_group": "F-43m", "conventional_vectors_ang": {"a": [5.886, 0.0, 0.0], "b": [0.0, 5.886, 0.0], "c": [0.0, 0.0, 5.886]}, "about": "Its lattice was relaxed beforehand in our DFT code, with r²SCAN+rVV10.", "conduction_edge_at": "Γ", "valence_edge_at": "Γ"}, "cell": {"about": "One neutral dopant in a periodic cell with the undoped lattice, so the dopants form an ordered array, all of them substitutional, with no pairs, clusters or compensating defects. It doesn't show whether so much can be dissolved, or how much of it would be active in a real sample. In particular, one neutral dopant can't form a negative DX centre by taking another's electron.", "formula": "In64P63O", "nearest_dopants_apart_ang": 16.6, "vectors_ang": [[0.0, 11.771, 11.771], [11.771, 0.0, 11.771], [11.771, 11.771, 0.0]]}, "structure": {"method": "r²SCAN in VASP 6.6.1 (our patched build), on a k-mesh of 3×3×3, through Γ, with our own optimiser. PBEsol first relaxed 6 starts with no symmetry in a cell of 64 atoms: the dopant on its site, with its neighbours moved out or in, with a bond broken in either of two ways, and shaken. r²SCAN then relaxed the lowest few there, each with the symmetry that it nearly had, and the best once more with no symmetry and a bond stretched. The lowest, and up to three others that might be lower at this concentration, were then relaxed in this cell. A form with less symmetry is taken only if it's lower by about 0.03 eV. In r²SCAN, a dopant whose valence differs from the replaced atom's began with a moment, and unless one is given lost it, or was lower without it. A hybrid's own relaxation, which wasn't run, might trap a carrier that this leaves free.", "site": "P site, beside 4 In", "point_group": "-43m", "keeps_the_site's_symmetry": true, "dopant's_move_ang": 0.0, "bonds_ang": ["In 2.304", "In 2.304", "In 2.304", "In 2.304"], "the_replaced_atom's_bonds_ang": ["In 2.549", "In 2.549", "In 2.549", "In 2.549"], "atoms_near_the_dopant_ang": ["O 0.000 0.000 0.000", "In -1.330 1.330 1.330", "In 1.330 -1.330 1.330", "In -1.330 -1.330 -1.330", "In 1.330 1.330 -1.330", "P 2.893 2.893 -0.002", "P -2.892 -2.892 -0.002", "P 2.893 -0.002 2.893", "P 0.002 -2.892 2.893", "P -2.892 -0.002 -2.893", "P 0.002 2.893 -2.892", "P -0.002 2.893 2.893", "P -2.892 0.002 2.893", "P -2.892 2.893 0.002", "P -0.002 -2.892 -2.892", "P 2.893 0.002 -2.892", "P 2.893 -2.892 0.002"]}, "lattice_strain": {"method": "r²SCAN in VASP 6.6.1 (our patched build): the doped cell's stress, less the undoped cell's and corrected for the plane waves' cutoff and the forces left on its atoms, over the host's stiffness. This is the strain that would free the cell, to first order, averaged over the dopant's orientations. It includes the free carriers' own effect. The bands below are at the undoped lattice, and the gap's further change is the undoped host's under this strain, in r²SCAN.", "known_error": "Against measured lattices, for 17 dopants in Si, Ge, diamond, GaAs, GaSb and two oxides, the median error in the strain over the dopants' density was 0.25 Å³, or 9%, with every sign right, which passed our check. In those oxides, Nb's in SrTiO₃ was 1% too large, and Sn's in In₂O₃ 37% too small. It has no layered host.", "mean_linear_strain_percent": -0.177, "linear_strain_over_the_dopants'_density_ang3": -5.77, "gap's_further_change_eV": 0.031}, "bands": {"method": "Each method is a self-consistent run in VASP 6.6.1 (our patched build) on the structure above, with a Gaussian smearing of 0.08 eV and no spin–orbit coupling. Our own script unfolds its orbitals by projecting them on the host's Bloch states. A doped cell's band edge is where most of the weight of the host's edge state has gone, so the dopant's own states may lie in the gap beyond it. Where the dopant splits degenerate states, an edge or valley is the mean of those that fold onto one k-point of the cell. Changes are from the same cell with no dopant, and an edge's own shift is against the mean potential at the cores of the host's atoms beyond the dopant's neighbours. A share on an atom is that of the weight within all the atoms' spheres. Carriers count as free where over half of their orbital (or 35%, if that gives a whole number of them) lies on the host's few states nearest the edge, or nearly all on its nearest dozen, and the edge itself holds some. Two filled orbitals that share one such state evenly count as one. The plane waves reach 430 eV, with the PAW files In_d_GW, O_GW and P_GW. Levels are from the doped cell's valence edge, and their ranges are over the k-points that were run. The dopant's own are the states with over a quarter of their weight on it, within the energies that were looked at. For these levels, an edge that isn't well defined is taken as the undoped cell's, aligned by the potential at the cores, or, in a cell with no free carriers or partly filled band, as its lowest empty level, if that is higher.", "known_error": "Which of a dopant's carriers are bound, and its own levels, weren't checked against measurements, and one dopant in a cell can't be a mixture of charge states. Mo on 6.25% of In₂O₃'s In sites has no free electrons here in HSE06, though measured Mo-doped films have 2 to 5×10²⁰ cm⁻³. In our tests on F in ZnO and Al in Si, a cutoff of 620 eV with finer grids moved the meta-GGAs' change of gap, Fermi level and mass by at most 1%. For Al in 54 atoms of Si, a finer k-mesh moved HSE06's by 3%, 1% and under 1%. The array's shape matters. For 147 dopants in two shapes of cell, scaled to one concentration, r²SCAN's change of gap differed by a median of 0.012 eV (28% of it), and for one in ten by over 0.04 eV, or more than its own size. ", "r²SCAN, a meta-GGA": {"k_mesh": "3×3×3, through Γ", "spin": "It was started with a moment, and lost it.", "outcome": "The dopant mixes so strongly with the host's conduction band that its electrons are neither clearly free nor clearly bound, so they are given no number, Fermi level or mass.", "conduction_edge": {"note": "It isn't well defined, since the dopant spreads its weight over levels that lie well apart.", "split_between": [{"shift_eV": -0.608, "weight_percent": 38}, {"shift_eV": 0.251, "weight_percent": 59}]}, "valence_edge": {"shift_eV": -0.026, "weight_kept_percent": 96, "on_the_dopant_percent": 0.4}, "conduction_band_at_the_level_that_one_electron_for_each_dopant_would_reach": {"slope_over_the_undoped_band's": 0.69, "at_each_pair_of_k_points": [0.92, 0.92, 0.62, 0.57], "with_only_the_seven_nearest_put_down_to_the_array": 0.66, "with_the_array's_own_slowing": 0.63, "weight_kept_percent": 79, "on_the_dopant_percent": 1.5, "mostly_in_its_shell": "p", "on_the_replaced_atom_when_undoped_percent": 0.6}, "impurity_bands_in_the_gap": [{"mean_eV": 1.0, "range_eV": [0.5, 1.12], "filled_percent": 50, "on_the_dopant_percent": 6, "on_its_neighbours_percent": 37, "can_hold_electrons": 2}], "energies_looked_at_eV": [-1.2, 3.4], "notes": ["It may also have a state with a moment, as another method does. Their energies weren't compared."]}, "TASK, a meta-GGA made for band gaps": {"k_mesh": "3×3×3, through Γ", "spin": "It was started with a moment, and the array's moments are all parallel. An edge's level is the two spins' mean.", "outcome": "The dopant mixes so strongly with the host's conduction band that its electrons are neither clearly free nor clearly bound, so they are given no number, Fermi level or mass.", "moment_bohr_magnetons": {"cell": 0.93, "in_the_dopant's_sphere": -0.04, "in_its_neighbours'": 0.12}, "conduction_edge": {"note": "It isn't well defined, since the dopant spreads its weight over levels that lie well apart.", "split_in_the_minority_spin_between": [{"shift_eV": -0.63, "weight_percent": 34}, {"shift_eV": 0.201, "weight_percent": 61}]}, "valence_edge": {"shift_eV": -0.028, "weight_kept_percent": 96, "on_the_dopant_percent": 0.4, "minority_spin_over_majority_eV": 0.005}, "gap_between_the_cell's_filled_and_empty_bands_at_the_k_points_run_eV": -0.067, "impurity_bands_in_the_gap": [{"spin": "majority", "mean_eV": 1.2, "range_eV": [0.79, 1.3], "filled_percent": 96, "on_the_dopant_percent": 8, "on_its_neighbours_percent": 36, "can_hold_electrons": 1}, {"spin": "minority", "mean_eV": 1.68, "range_eV": [1.23, 1.8], "filled_percent": 4, "on_the_dopant_percent": 6, "on_its_neighbours_percent": 39, "can_hold_electrons": 1}], "energies_looked_at_eV": [-1.1, 3.9], "notes": ["The cell's own gap is negative, as its filled and empty bands overlap."]}, "LAK, a meta-GGA made for gaps and bonding": {"k_mesh": "3×3×3, through Γ", "spin": "It was started with a moment, and lost it.", "outcome": "It gives no free carriers to the host's bands. The Fermi level lies in a partly filled band of the dopant's own making.", "conduction_edge": {"note": "It isn't well defined, since the dopant spreads its weight over levels that lie well apart.", "split_between": [{"shift_eV": -0.758, "weight_percent": 29}, {"shift_eV": 0.201, "weight_percent": 67}]}, "valence_edge": {"shift_eV": -0.024, "weight_kept_percent": 96, "on_the_dopant_percent": 0.3}, "conduction_band_at_the_level_that_one_electron_for_each_dopant_would_reach": {"slope_over_the_undoped_band's": 0.58, "at_each_pair_of_k_points": [0.89, 0.88, 0.48, 0.43], "with_only_the_seven_nearest_put_down_to_the_array": 0.55, "with_the_array's_own_slowing": 0.53, "weight_kept_percent": 82, "on_the_dopant_percent": 2.0, "mostly_in_its_shell": "p", "on_the_replaced_atom_when_undoped_percent": 0.6}, "impurity_bands_in_the_gap": [{"mean_eV": 1.28, "range_eV": [0.87, 1.38], "filled_percent": 51, "on_the_dopant_percent": 6, "on_its_neighbours_percent": 40, "can_hold_electrons": 2}], "energies_looked_at_eV": [-1.2, 3.8], "notes": ["It may also have a state with a moment, as another method does. Their energies weren't compared."]}, "no_result": {"HSE06": "It wasn't run in this cell."}}, "run_times": ["PBEsol relaxation of a doped cell in VASP, 6 runs (64 atoms): 142 to 516 s each on 16 vCPUs (AMD EPYC, Intel Xeon).", "r²SCAN relaxation of a doped cell in VASP, 5 runs (64 to 128 atoms): 1,261 to 5,279 s each on 32 vCPUs (AMD EPYC, Intel Xeon).", "r²SCAN bands of the doped cell in VASP, 2 runs (128 atoms): 4,555 to 8,654 s each on 32 vCPUs (Intel Xeon).", "r²SCAN bands of the undoped cell in VASP (128 atoms): 2,684 s on 32 vCPUs (Intel Xeon).", "TASK bands of the doped cell in VASP (128 atoms): 9,379 s on 32 vCPUs (AMD EPYC).", "TASK bands of the undoped cell in VASP (128 atoms): 6,221 s on 32 vCPUs (AMD EPYC).", "LAK bands of the doped cell in VASP (128 atoms): 13,430 s on 32 vCPUs (AMD EPYC).", "LAK bands of the undoped cell in VASP (128 atoms): 4,977 s on 32 vCPUs (AMD EPYC).", "r²SCAN stress of the doped cell in VASP (128 atoms): 19,720 s on 32 vCPUs (Intel Xeon).", "r²SCAN stress of the undoped cell in VASP (128 atoms): 6,086 s on 32 vCPUs (AMD EPYC)."]}